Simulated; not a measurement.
{"formula": "Ag2PdAuI6", "space_group": "P-1", "property": "refractive index and optical absorption", "method": {"name": "r²SCAN+rVV10 by independent particles, moved to HSE06's gap, without excitons, local fields, phonons or spin–orbit coupling", "program": "dft", "known_error": "In our test on PbTe, whose gap spin–orbit coupling nearly closes, this method falsely made it a solar cell of 28% efficiency."}, "notes": ["Spin–orbit coupling, which is left out, may change the gap and this spectrum.", "The onsets share the error of HSE06's gap. We have no test on such magnets, and in our tests on 44 magnetic insulators of 3d metals HSE06 missed the measured gap by 0.7 eV on average.", "The remaining notes are on the crystal's structure and ground state.", "r²SCAN+rVV10 can choose the wrong magnetic order, or give one to a crystal that really has none."], "caution": "Some of these results are doubtful; see the notes after them.", "values": {"refractive_index_at_long_wavelengths": 3.78, "electronic_permittivity": 14.3, "refractive_index_at_589_nm": 2.22, "refractive_index_at_589_nm_by_polarisation": {"at 40° from c": 1.63, "at 38° from a": 2.37, "at 38° from b": 2.63}, "birefringence_at_long_wavelengths": 1.429, "birefringence_at_589_nm": 0.995, "abbe_number": null, "onset_of_direct_absorption_at_1_per_μm_eV": 0.65, "onset_above_band_gap_eV": 0.14, "onset_of_direct_absorption_at_10_per_μm_eV": 0.66, "direct_absorption_at_589_nm_per_μm": 23, "efficiency_of_an_ideal_solar_cell_0.5_μm_thick_by_direct_absorption_percent": 13.9}, "structure": {"cell": {"a": 7.021, "b": 7.267, "c": 7.595, "alpha": 97.09, "beta": 102.87, "gamma": 117.65}, "sites": [["Ag", "2i", 0.3715, 0.6751, 0.985], ["Pd", "1a", 0, 0, 0], ["Au", "1h", 0.5, 0.5, 0.5], ["I", "2i", 0.0739, 0.3544, 0.2157], ["I", "2i", 0.2603, 0.291, 0.7168], ["I", "2i", 0.3633, 0.0222, 0.2217]], "relaxed_in": "r²SCAN+rVV10", "starting_structure": "a calculated one from the Alexandria database"}, "ground_state": {"method": "r²SCAN+rVV10", "program": "dft", "energy_above_hull_meV_per_atom": 43, "magnetic_order": "antiferromagnetic"}, "notes_on_the_results": {"notes": ["Spin–orbit coupling takes much of r²SCAN+rVV10's gap, so this spectrum, which lacks it, may be far from the real one.", "Every transition is moved up by 0.42 eV, which makes the least direct gap 0.65 eV, as in HSE06. The band gap in HSE06 is 0.51 eV, and without phonons nothing is absorbed between the two.", "The transition across r²SCAN+rVV10's least direct gap is weak: its Kane energy 2|p|²/m is 0.14 eV, as a mean over polarisations. No transition at that point up to 3.0 eV higher has a mean Kane energy of 1 eV. But absorption is strong just above that gap, so the transition across the least direct gap doesn't describe the edge.", "Up to 8 eV, the mean ε₂, smoothed by 0.1 eV, has peaks of 18 at 0.7 eV, 9.7 at 1.2 eV, 5.3 at 3.7 eV and 6.2 at 5.6 eV.", "Light of 589 nm lies above the direct gap, so the index there is the real part of a complex one, which we haven't tested and which can change fast with the wavelength. The mean index doesn't rise from 656 nm to 486, where it is 2.45 and 2.21, so it has no Abbe number.", "Sunlight (AM1.5G) offers 66.5 mA/cm² above the band gap of 0.51 eV, of which a film 500 nm thick on a mirror, with no reflection at its front, absorbs 60.7 by direct transitions. With only the radiative loss of a perfect absorber with that gap, a film's efficiency would be 13.9%. That is as uncertain as the absorption near the edge.", "The shift exceeds the gap that it corrects, so the strength of the absorption near the edge is uncertain. Where that absorption is strong, the index is uncertain too, even at long wavelengths. In a magnet one shift for all transitions is crude, and those within an ion's own shell, which colour many such crystals, are missing. If p, d or f levels of Au and I form a band edge, spin–orbit coupling mixes them, which can brighten a weak or forbidden transition, though not one that parity forbids.", "The remaining notes are on the crystal's structure and ground state.", "In r²SCAN+rVV10, a gap as narrow as this crystal's is often half the real one, or less."]}, "run_times": {"this_property": ["HSE06 single point with band energies, 3 runs (20 atoms, 18 k-points, spin-polarised): from 3.1 min (bands at 14 k-points) to 3.3 min (bands at 12 k-points) on 32 vCPUs (Intel Xeon), summing to 9.6 min.", "PBEsol+U single point (20 atoms, 4 k-points, spin-polarised): 21 s on 4 vCPUs (Intel Xeon).", "HSE06 single point (20 atoms, 18 k-points, spin-polarised): 1.9 min on 32 vCPUs (Intel Xeon).", "r²SCAN+rVV10 single point with independent-particle optics (20 atoms, 168 k-points, 299 bands, k·p interpolation between the k-points, spin-polarised): 14 min on 16 vCPUs (Intel Xeon).", "r²SCAN+rVV10 single point with independent-particle optics (20 atoms, 168 k-points, 1 k-point for the optics, 37 empty bands, spin-polarised): 6.3 min on 16 vCPUs (Intel Xeon).", "Together these used 11 vCPU-hours."]}}